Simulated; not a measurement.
{"formula": "HfZr3O8", "space_group": "I-42m", "property": "Pockels effect", "method": {"name": "r²SCAN perturbation theory for χ⁽²⁾, the Raman tensors, the Born charges and the vibrations at Γ, in a clamped cell at 0 K and at low optical frequency", "program": "The DFT code, with our own scripts for combining those by Veithen, Gonze and Ghosez's formula", "known_error": "In our tests on ten bulk crystals with gaps over 1.5 eV in r²SCAN, a main entry was typically 16% from the measured one and 0.6 to 1.3 times it, but three or four times off against films of AlN and GaN, and other entries were rougher."}, "notes": ["r is in Voigt's notation, with x, y and z along a, b and c. Symmetry gives the entries that aren't listed, and all change sign in the inverted crystal.", "Each largest value is over all polarisations of the light and directions of the field. The field's sense, which isn't given, is the one that makes r positive, and its parts' signs follow that.", "A field E changes the refractive index n by −n³rE/2.", "A direction in square brackets is a lattice vector's.", "The values leave out spin–orbit coupling.", "The remaining notes are on the crystal's structure and ground state.", "The gap in r²SCAN is typically 20 to 30% too narrow, by our tests."], "values": {"largest_r_pm_per_V": 0.5, "largest_n3r_pm_per_V": 5.43, "largest_n3r_over_the_permittivity_along_the_field_pm_per_V": 0.2, "of_the_largest_r": {"light_polarised": "at θ = 49° from z and φ = 45° from x", "field": "at θ = 69° from z and φ = 45° from x", "electrons_part_pm_per_V": 0.1, "ions_part_pm_per_V": 0.4, "clamped_permittivity_along_the_field": 77.9, "vibrations_that_give_most": [{"frequency_cm-1": 126, "part_pm_per_V": 0.55, "kinetic_energy": "66% on Zr and 27% on Hf"}, {"frequency_cm-1": 90, "part_pm_per_V": -0.35, "kinetic_energy": "84% on O and 12% on Hf"}, {"frequency_cm-1": 446, "part_pm_per_V": 0.26, "kinetic_energy": "89% on O"}]}, "of_the_largest_n3r_over_the_permittivity": {"light_polarised": "along [110]", "field": "along c", "refractive_index": 2.274, "r_pm_per_V": 0.31, "electrons_part_pm_per_V": 0.08, "ions_part_pm_per_V": 0.23, "clamped_permittivity_along_the_field": 18.0, "vibrations_that_give_most": [{"frequency_cm-1": 296, "part_pm_per_V": 0.42, "kinetic_energy": "50% on O and 50% on Zr"}, {"frequency_cm-1": 333, "part_pm_per_V": -0.39, "kinetic_energy": "72% on O and 27% on Zr"}]}, "r_pm_per_V": {"r41": 0.47, "r63": 0.31}, "electrons_parts_pm_per_V": {"r41": 0.09, "r63": 0.08}, "ions_parts_pm_per_V": {"r41": 0.38, "r63": 0.23}, "refractive_indices_for_light_polarised": {"across c": 2.274, "along c": 2.148}}, "structure": {"cell": {"a": 5.084, "c": 10.444}, "sites": [["Hf", "2a", 0, 0, 0], ["Zr", "2b", 0, 0, 0.5], ["Zr", "4d", 0, 0.5, 0.25], ["O", "8i", 0.2487, 0.2487, 0.098], ["O", "8i", 0.2501, 0.2501, 0.8487]], "relaxed_in": "r²SCAN", "starting_structure": "an ordered model of a disordered alloy, made by putting other elements into a structure from the Materials Project or the Crystallography Open Database and relaxing it with the learned potential PET-OMat"}, "ground_state": {"method": "r²SCAN", "program": "dft", "energy_above_hull_meV_per_atom": 32, "magnetic_order": "none"}, "notes_on_the_results": {"notes": ["The electrons' response keeps r²SCAN's own gap, which is about 4.8 eV on its k-mesh, though a mesh can miss the band edges. The cell is clamped, as above its acoustic resonances, so the part that a piezoelectric strain adds is left out.", "The product n³r is largest for about the same light and field as r."]}, "run_times": {"this_property": ["r²SCAN DFPT Raman tensors and χ⁽²⁾ with their ground state (12 atoms, 3×3×3 k-mesh, 4×4×4 k-mesh for the density and further k-points of its own for the field's response): 16 s on 16 vCPUs (AMD EPYC).", "r²SCAN DFPT Γ-point phonons, permittivity and Born charges with their ground state (12 atoms, 75 k-points, 75-point k-mesh for the density and further k-points of its own for the field's response): 21 s on 16 vCPUs (AMD EPYC).", "Together these used 9.9 vCPU-minutes."]}}